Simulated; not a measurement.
{"material": "amorphous Si₀.₉Pr₀.₁O₁.₉₅ on GaN", "family": "amorphous insulators on GaN and silicon carbide", "design": {"channel": "GaN", "host": "Si", "guest": "Pr", "share": 0.1, "nitrogen": 0}, "what": "one periodic stack of amorphous Si₀.₉Pr₀.₁O₁.₉₅ and GaN(0001), with two interfaces", "formula": "Ga120Pr4H18N120O87Si36", "method": "Quenched from the melt with the learned potential PET-MAD, and partly relaxed in r²SCAN (our DFT code) with the channel's inner planes held. The barriers use this stack's line-up, HSE06 edges for the channel, and dielectric-dependent PBE0 edges for the vibrating glass. The channel is two mirrored halves, whose backs are capped with hydrogen and face each other across a gap.", "check_against_measurements": {"summary": "Barriers for holes were compared with 18 photoemission values from three groups, mostly of simple oxides on GaN. A change of insulator within one group's values was 0.63 eV off, against 1.03 eV for predicting no change, but among the metal oxides alone it was hardly better than predicting no change. Barriers for electrons failed the same check (1.6 eV off, no better than no change), and oxynitrides, the interface's own dipole and the other properties are unchecked.", "properties": {"barrier for holes": {"bar": "missed, with an error in a change of 0.63 eV, where 0.5 was allowed and predicting no change gives 1.03", "least_change_taken_as_resolved": "0.65 eV"}}, "failed": {"barrier for electrons": "an error in a change of 1.63 eV, against a bar of 0.50 and 1.60 for predicting no change"}}, "known_limit": "Against 12 measured cases on GaN and SiC, ten of this method's conduction edges were within about 0.8 eV, as often high as low. MgO's was about 3 eV too low, and that of an oxide of Al and Ti 1.5 eV too high. So a change in the barrier for electrons between insulators was no better than predicting none. Where our DFT code holds a lanthanide's 4f shell in the core, it uses pslibrary's PAW files with an added f projector. That projector was set by agreement with VASP, so a repeat in VASP isn't wholly independent.", "caveats": ["The learned potential treated Pr as La. DFT has Pr with its 4f shell in the core, so the edges leave out any 4f levels.", "By our own rule, a cell is partly crystallised if its cations' strongest Bragg peak is over half a perfect crystal's. Glassy ones have 0.15 to 0.4 of it, and some lie between.", "The hybrid's gaps of these glasses can miss those of real films by about 2 eV either way. Silica's is 9.9 eV against a measured 8.9 (Afanas'ev and Stesmans, 2000), and MgO's barriers on GaN are 2.3 eV for holes and 0.1 for electrons, against a measured 1.2 and 2.8 (Supardan and colleagues, 2019)."], "against_photoemission": "This very pair wasn't compared. In the check's SiO₂ on GaN, the barrier for holes is within 0.1 eV of the median of 2 series of measurements (whose values span 1.2 eV). This design may miss by another amount.", "quench_ps": 13.8, "partly_crystallised": false, "strongest_bragg_peak_of_the_cations": 0.18, "barriers_ev": {"electrons": 3.925, "holes": 1.792}, "r2scan_gap_at_one_k_point_ev": 2.369, "largest_force_left_ev_angstrom": 0.062, "structure_from_learned_potential": {"lattice_angstrom": [[9.567, 5.524, 0.0], [-9.567, 5.524, 0.0], [0.0, 0.0, 47.084]], "sites_fractional": [["Ga", 0.9947, 0.5025, 0.5981], ["Ga", 0.166, 0.8376, 0.5971], ["Ga", 0.9965, 0.0024, 0.5951], ["Ga", 0.1787, 0.3352, 0.5971], ["Ga", 0.327, 0.6722, 0.5982], ["Ga", 0.3319, 0.1614, 0.5945], ["Ga", 0.5013, 0.5065, 0.5938], ["Ga", 0.6631, 0.8367, 0.592], ["Ga", 0.4963, 0.9978, 0.5993], ["Ga", 0.6624, 0.3369, 0.5931], ["Ga", 0.8359, 0.673, 0.5935], ["Ga", 0.8106, 0.1593, 0.5963], ["N", 0.1599, 0.6658, 0.5834], ["N", 0.3309, 0.9956, 0.5811], ["N", 0.1661, 0.1676, 0.5825], ["N", 0.3336, 0.5077, 0.583], ["N", 0.4939, 0.8325, 0.582], ["N", 0.4941, 0.3369, 0.582], ["N", 0.6677, 0.668, 0.5809], ["N", 0.8315, 0.0062, 0.5819], ["N", 0.6561, 0.1698, 0.58], ["N", 0.8339, 0.5055, 0.5818], ["N", 0.9986, 0.8378, 0.5809], ["N", 0.9976, 0.3299, 0.5875], ["Ga", 0.166, 0.6672, 0.5417], ["Ga", 0.3335, 0.9985, 0.5408], ["Ga", 0.1669, 0.1667, 0.5408], ["Ga", 0.3332, 0.502, 0.541], ["Ga", 0.4976, 0.8336, 0.541], ["Ga", 0.4989, 0.3332, 0.5404], ["Ga", 0.6671, 0.6666, 0.5397], ["Ga", 0.8339, 0.0014, 0.5404], ["Ga", 0.6644, 0.1657, 0.5399], ["Ga", 0.8343, 0.501, 0.5404], ["Ga", 0.0009, 0.8342, 0.5403], ["Ga", 0.9996, 0.3327, 0.5423], ["N", 0.0, 0.5, 0.5271], ["N", 0.1667, 0.8333, 0.5271], ["N", 0.0, 0.0, 0.5271], ["N", 0.1667, 0.3333, 0.5271], ["N", 0.3333, 0.6667, 0.5271], ["N", 0.3333, 0.1667, 0.5271], ["N", 0.5, 0.5, 0.5271], ["N", 0.6667, 0.8333, 0.5271], ["N", 0.5, 0.0, 0.5271], ["N", 0.6667, 0.3333, 0.5271], ["N", 0.8333, 0.6667, 0.5271], ["N", 0.8333, 0.1667, 0.5271], ["Ga", 0.0, 0.5, 0.4856], ["Ga", 0.1667, 0.8333, 0.4856], ["Ga", 0.0, 0.0, 0.4856], ["Ga", 0.1667, 0.3333, 0.4856], ["Ga", 0.3333, 0.6667, 0.4856], ["Ga", 0.3333, 0.1667, 0.4856], ["Ga", 0.5, 0.5, 0.4856], ["Ga", 0.6667, 0.8333, 0.4856], ["Ga", 0.5, 0.0, 0.4856], ["Ga", 0.6667, 0.3333, 0.4856], ["Ga", 0.8333, 0.6667, 0.4856], ["Ga", 0.8333, 0.1667, 0.4856], ["N", 0.1667, 0.6667, 0.472], ["N", 0.3333, 1.0, 0.472], ["N", 0.1667, 0.1667, 0.472], ["N", 0.3333, 0.5, 0.472], ["N", 0.5, 0.8333, 0.472], ["N", 0.5, 0.3333, 0.472], ["N", 0.6667, 0.6667, 0.472], ["N", 0.8333, 1.0, 0.472], ["N", 0.6667, 0.1667, 0.472], ["N", 0.8333, 0.5, 0.472], ["N", 0.0, 0.8333, 0.472], ["N", 1.0, 0.3333, 0.472], ["Ga", 0.1667, 0.6667, 0.4304], ["Ga", 0.3333, 1.0, 0.4304], ["Ga", 0.1667, 0.1667, 0.4304], ["Ga", 0.3333, 0.5, 0.4304], ["Ga", 0.5, 0.8333, 0.4304], ["Ga", 0.5, 0.3333, 0.4304], ["Ga", 0.6667, 0.6667, 0.4304], ["Ga", 0.8333, 1.0, 0.4304], ["Ga", 0.6667, 0.1667, 0.4304], ["Ga", 0.8333, 0.5, 0.4304], ["Ga", 0.0, 0.8333, 0.4304], ["Ga", 1.0, 0.3333, 0.4304], ["N", 0.0, 0.5, 0.4168], ["N", 0.1667, 0.8333, 0.4168], ["N", 0.0, 0.0, 0.4168], ["N", 0.1667, 0.3333, 0.4168], ["N", 0.3333, 0.6667, 0.4168], ["N", 0.3333, 0.1667, 0.4168], ["N", 0.5, 0.5, 0.4168], ["N", 0.6667, 0.8333, 0.4168], ["N", 0.5, 0.0, 0.4168], ["N", 0.6667, 0.3333, 0.4168], ["N", 0.8333, 0.6667, 0.4168], ["N", 0.8333, 0.1667, 0.4168], ["Ga", 0.0, 0.5, 0.3753], ["Ga", 0.1667, 0.8333, 0.3753], ["Ga", 0.0, 0.0, 0.3753], ["Ga", 0.1667, 0.3333, 0.3753], ["Ga", 0.3333, 0.6667, 0.3753], ["Ga", 0.3333, 0.1667, 0.3753], ["Ga", 0.5, 0.5, 0.3753], ["Ga", 0.6667, 0.8333, 0.3753], ["Ga", 0.5, 0.0, 0.3753], ["Ga", 0.6667, 0.3333, 0.3753], ["Ga", 0.8333, 0.6667, 0.3753], ["Ga", 0.8333, 0.1667, 0.3753], ["N", 0.1667, 0.6667, 0.3617], ["N", 0.3333, 1.0, 0.3617], ["N", 0.1667, 0.1667, 0.3617], ["N", 0.3333, 0.5, 0.3617], ["N", 0.5, 0.8333, 0.3617], ["N", 0.5, 0.3333, 0.3617], ["N", 0.6667, 0.6667, 0.3617], ["N", 0.8333, 1.0, 0.3617], ["N", 0.6667, 0.1667, 0.3617], ["N", 0.8333, 0.5, 0.3617], ["N", 0.0, 0.8333, 0.3617], ["N", 1.0, 0.3333, 0.3617], ["H", 0.3333, 1.0, 0.34], ["H", 0.1667, 0.1667, 0.34], ["H", 0.3333, 0.5, 0.34], ["H", 0.5, 0.8333, 0.34], ["H", 0.6667, 0.6667, 0.34], ["H", 0.6667, 0.1667, 0.34], ["H", 0.8333, 0.5, 0.34], ["H", 0.0, 0.8333, 0.34], ["H", 1.0, 0.3333, 0.34], ["Ga", 0.0037, 0.491, 0.9975], ["Ga", 0.1722, 0.8265, 0.9979], ["Ga", 0.0102, 0.9966, 0.0005], ["Ga", 0.1773, 0.3325, 0.0018], ["Ga", 0.3382, 0.6614, 0.0003], ["Ga", 0.3374, 0.1638, 0.9999], ["Ga", 0.5108, 0.5024, 0.9972], ["Ga", 0.6712, 0.8302, 0.0063], ["Ga", 0.5086, 0.0005, 0.9974], ["Ga", 0.6722, 0.3353, 0.9994], ["Ga", 0.8452, 0.664, 0.0007], ["Ga", 0.8414, 0.1658, 0.005], ["N", 0.1694, 0.6582, 0.0129], ["N", 0.3414, 0.9949, 0.0121], ["N", 0.1719, 0.1632, 0.0144], ["N", 0.3462, 0.5005, 0.0142], ["N", 0.5065, 0.8365, 0.0131], ["N", 0.5042, 0.333, 0.0128], ["N", 0.6765, 0.6672, 0.0142], ["N", 0.8399, 0.9977, 0.0139], ["N", 0.6722, 0.1646, 0.0126], ["N", 0.8404, 0.4938, 0.0138], ["N", 0.0099, 0.8309, 0.0139], ["N", 0.0066, 0.3287, 0.015], ["Ga", 0.1661, 0.6652, 0.0543], ["Ga", 0.3337, 0.9987, 0.0542], ["Ga", 0.1677, 0.1665, 0.0554], ["Ga", 0.336, 0.5005, 0.0551], ["Ga", 0.4991, 0.8342, 0.0555], ["Ga", 0.5001, 0.3337, 0.0544], ["Ga", 0.6672, 0.6642, 0.0557], ["Ga", 0.8355, 0.0002, 0.0564], ["Ga", 0.6659, 0.1665, 0.0551], ["Ga", 0.8347, 0.4986, 0.0549], ["Ga", 0.0017, 0.8326, 0.055], ["Ga", 0.002, 0.3349, 0.056], ["N", 0.0, 0.5, 0.0688], ["N", 0.1667, 0.8333, 0.0688], ["N", 0.0, 0.0, 0.0688], ["N", 0.1667, 0.3333, 0.0688], ["N", 0.3333, 0.6667, 0.0688], ["N", 0.3333, 0.1667, 0.0688], ["N", 0.5, 0.5, 0.0688], ["N", 0.6667, 0.8333, 0.0688], ["N", 0.5, 0.0, 0.0688], ["N", 0.6667, 0.3333, 0.0688], ["N", 0.8333, 0.6667, 0.0688], ["N", 0.8333, 0.1667, 0.0688], ["Ga", 0.0, 0.5, 0.1103], ["Ga", 0.1667, 0.8333, 0.1103], ["Ga", 0.0, 0.0, 0.1103], ["Ga", 0.1667, 0.3333, 0.1103], ["Ga", 0.3333, 0.6667, 0.1103], ["Ga", 0.3333, 0.1667, 0.1103], ["Ga", 0.5, 0.5, 0.1103], ["Ga", 0.6667, 0.8333, 0.1103], ["Ga", 0.5, 0.0, 0.1103], ["Ga", 0.6667, 0.3333, 0.1103], ["Ga", 0.8333, 0.6667, 0.1103], ["Ga", 0.8333, 0.1667, 0.1103], ["N", 0.1667, 0.6667, 0.1239], ["N", 0.3333, 1.0, 0.1239], ["N", 0.1667, 0.1667, 0.1239], ["N", 0.3333, 0.5, 0.1239], ["N", 0.5, 0.8333, 0.1239], ["N", 0.5, 0.3333, 0.1239], ["N", 0.6667, 0.6667, 0.1239], ["N", 0.8333, 1.0, 0.1239], ["N", 0.6667, 0.1667, 0.1239], ["N", 0.8333, 0.5, 0.1239], ["N", 0.0, 0.8333, 0.1239], ["N", 1.0, 0.3333, 0.1239], ["Ga", 0.1667, 0.6667, 0.1655], ["Ga", 0.3333, 1.0, 0.1655], ["Ga", 0.1667, 0.1667, 0.1655], ["Ga", 0.3333, 0.5, 0.1655], ["Ga", 0.5, 0.8333, 0.1655], ["Ga", 0.5, 0.3333, 0.1655], ["Ga", 0.6667, 0.6667, 0.1655], ["Ga", 0.8333, 1.0, 0.1655], ["Ga", 0.6667, 0.1667, 0.1655], ["Ga", 0.8333, 0.5, 0.1655], ["Ga", 0.0, 0.8333, 0.1655], ["Ga", 1.0, 0.3333, 0.1655], ["N", 0.0, 0.5, 0.1791], ["N", 0.1667, 0.8333, 0.1791], ["N", 0.0, 0.0, 0.1791], ["N", 0.1667, 0.3333, 0.1791], ["N", 0.3333, 0.6667, 0.1791], ["N", 0.3333, 0.1667, 0.1791], ["N", 0.5, 0.5, 0.1791], ["N", 0.6667, 0.8333, 0.1791], ["N", 0.5, 0.0, 0.1791], ["N", 0.6667, 0.3333, 0.1791], ["N", 0.8333, 0.6667, 0.1791], ["N", 0.8333, 0.1667, 0.1791], ["Ga", 0.0, 0.5, 0.2206], ["Ga", 0.1667, 0.8333, 0.2206], ["Ga", 0.0, 0.0, 0.2206], ["Ga", 0.1667, 0.3333, 0.2206], ["Ga", 0.3333, 0.6667, 0.2206], ["Ga", 0.3333, 0.1667, 0.2206], ["Ga", 0.5, 0.5, 0.2206], ["Ga", 0.6667, 0.8333, 0.2206], ["Ga", 0.5, 0.0, 0.2206], ["Ga", 0.6667, 0.3333, 0.2206], ["Ga", 0.8333, 0.6667, 0.2206], ["Ga", 0.8333, 0.1667, 0.2206], ["N", 0.1667, 0.6667, 0.2342], ["N", 0.3333, 1.0, 0.2342], ["N", 0.1667, 0.1667, 0.2342], ["N", 0.3333, 0.5, 0.2342], ["N", 0.5, 0.8333, 0.2342], ["N", 0.5, 0.3333, 0.2342], ["N", 0.6667, 0.6667, 0.2342], ["N", 0.8333, 1.0, 0.2342], ["N", 0.6667, 0.1667, 0.2342], ["N", 0.8333, 0.5, 0.2342], ["N", 0.0, 0.8333, 0.2342], ["N", 1.0, 0.3333, 0.2342], ["H", 0.3333, 1.0, 0.2559], ["H", 0.1667, 0.1667, 0.2559], ["H", 0.3333, 0.5, 0.2559], ["H", 0.5, 0.8333, 0.2559], ["H", 0.6667, 0.6667, 0.2559], ["H", 0.6667, 0.1667, 0.2559], ["H", 0.8333, 0.5, 0.2559], ["H", 0.0, 0.8333, 0.2559], ["H", 1.0, 0.3333, 0.2559], ["O", 0.6241, 0.1117, 0.851], ["O", 0.6044, 0.8277, 0.7218], ["O", 0.13, 0.496, 0.7696], ["O", 0.2695, 0.6352, 0.6378], ["Si", 0.3455, 0.7847, 0.6562], ["O", 0.6818, 0.708, 0.8801], ["O", 0.5803, 0.1173, 0.7989], ["O", 0.0863, 0.3108, 0.7084], ["Pr", 0.1588, 0.4433, 0.8556], ["O", 0.6755, 0.3646, 0.6311], ["O", 0.3179, 0.132, 0.9626], ["O", 0.4996, 0.9212, 0.7589], ["O", 0.9013, 0.6875, 0.8711], ["O", 0.432, 0.6517, 0.7598], ["Si", 0.6742, 0.0263, 0.9317], ["Si", 0.208, 0.8286, 0.8254], ["Si", 0.0301, 0.9253, 0.7926], ["Si", 0.9923, 0.849, 0.6474], ["Si", 0.7867, 0.2528, 0.7416], ["Si", 0.7174, 0.6159, 0.9441], ["Si", 0.9943, 0.1802, 0.7285], ["O", 0.3569, 0.9645, 0.832], ["Si", 0.1157, 0.0014, 0.7012], ["O", 0.348, 0.1186, 0.6304], ["Si", 0.8001, 0.4085, 0.6528], ["O", 0.7484, 0.6407, 0.7856], ["O", 0.4663, 0.6453, 0.9134], ["O", 0.0758, 0.6906, 0.908], ["O", 0.9798, 0.8258, 0.7643], ["O", 0.2281, 0.9603, 0.9176], ["O", 0.8867, 0.9031, 0.8068], ["O", 0.3421, 0.5825, 0.8276], ["O", 0.1856, 0.9806, 0.7293], ["Si", 0.6155, 0.8447, 0.6885], ["O", 0.0205, 0.2607, 0.9216], ["Si", 0.4002, 0.4187, 0.6563], ["O", 0.5686, 0.5335, 0.9604], ["O", 0.8492, 0.389, 0.7217], ["O", 0.6405, 0.9116, 0.9079], ["Si", 0.0772, 0.1723, 0.903], ["O", 0.0184, 0.6326, 0.7003], ["O", 0.0146, 0.0576, 0.7146], ["Pr", 0.3113, 0.4571, 0.734], ["O", 0.6889, 0.8462, 0.7727], ["O", 0.9992, 0.9786, 0.9625], ["Si", 0.7364, 0.595, 0.8804], ["O", 0.8077, 0.5992, 0.7328], ["O", 0.2214, 0.5802, 0.7049], ["O", 0.8542, 0.2999, 0.7731], ["O", 0.0119, 0.339, 0.8159], ["O", 0.1943, 0.735, 0.7427], ["O", 0.7912, 0.0229, 0.9522], ["Si", 0.5158, 0.0689, 0.767], ["Si", 0.5208, 0.0117, 0.827], ["O", 0.6568, 0.3135, 0.9612], ["Si", 0.1996, 0.8086, 0.9274], ["O", 0.0923, 0.8001, 0.6333], ["O", 0.6849, 0.7476, 0.6793], ["O", 0.337, 0.7933, 0.9204], ["Pr", 0.7624, 0.3365, 0.8403], ["Si", 0.5939, 0.1969, 0.9378], ["O", 0.7052, 0.1752, 0.9183], ["O", 0.9518, 0.0098, 0.9093], ["O", 0.9552, 0.4842, 0.6376], ["O", 0.1916, 0.3547, 0.9642], ["Si", 0.0966, 0.3895, 0.9436], ["O", 0.8248, 0.7091, 0.6371], ["O", 0.9955, 0.9839, 0.6337], ["O", 0.3708, 0.0659, 0.7677], ["Si", 0.1309, 0.6447, 0.7716], ["O", 0.8445, 0.6313, 0.9634], ["Si", 0.1812, 0.6986, 0.7088], ["O", 0.6206, 0.7096, 0.8221], ["Si", 0.0222, 0.6483, 0.8757], ["Si", 0.2583, 0.1017, 0.7541], ["O", 0.7781, 0.4927, 0.6789], ["Si", 0.395, 0.1544, 0.6625], ["Si", 0.6615, 0.1129, 0.6612], ["O", 0.5555, 0.0343, 0.9552], ["O", 0.6927, 0.0087, 0.6799], ["Si", 0.013, 0.3389, 0.7821], ["O", 0.9912, 0.4237, 0.9613], ["O", 0.2514, 0.092, 0.6811], ["O", 0.214, 0.7364, 0.7988], ["O", 0.3196, 0.2566, 0.7426], ["O", 0.3569, 0.4747, 0.6829], ["O", 0.2623, 0.3549, 0.6347], ["O", 0.6575, 0.8185, 0.6299], ["Si", 0.5791, 0.7598, 0.8919], ["O", 0.0967, 0.8751, 0.8171], ["O", 0.1468, 0.0729, 0.78], ["Si", 0.8804, 0.9441, 0.9397], ["O", 0.0075, 0.8676, 0.6817], ["O", 0.3891, 0.8948, 0.6309], ["O", 0.6742, 0.0824, 0.6276], ["O", 0.5175, 0.1141, 0.6702], ["O", 0.4954, 0.7674, 0.865], ["O", 0.2015, 0.5212, 0.9232], ["Si", 0.8711, 0.6608, 0.764], ["Si", 0.3054, 0.1203, 0.9289], ["O", 0.6208, 0.1843, 0.7443], ["O", 0.1683, 0.7854, 0.9608], ["O", 0.4702, 0.1878, 0.9187], ["O", 0.154, 0.7315, 0.8536], ["O", 0.4681, 0.7765, 0.6727], ["O", 0.7166, 0.5456, 0.9137], ["O", 0.1007, 0.2299, 0.8714], ["O", 0.2609, 0.8092, 0.6827], ["O", 0.9665, 0.4843, 0.8678], ["O", 0.8323, 0.1438, 0.7294], ["Pr", 0.1205, 0.4287, 0.6677], ["O", 0.5374, 0.5467, 0.6369], ["Si", 0.8591, 0.5291, 0.709], ["Si", 0.6752, 0.7045, 0.6464], ["Si", 0.7334, 0.7748, 0.7972], ["O", 0.7968, 0.2695, 0.6668], ["O", 0.9628, 0.5917, 0.7753], ["O", 0.7589, 0.7814, 0.9382], ["Si", 0.5505, 0.8081, 0.7542], ["Si", 0.3492, 0.6598, 0.9313], ["O", 0.2266, 0.1942, 0.9147], ["Si", 0.4864, 0.7236, 0.8317], ["O", 0.5156, 0.8692, 0.8167], ["O", 0.4621, 0.322, 0.6662], ["O", 0.6735, 0.4596, 0.86], ["O", 0.3922, 0.6807, 0.9639], ["O", 0.0504, 0.2405, 0.7614]]}, "structure_after_r2scan": {"lattice_angstrom": [[9.567, 5.524, 0.0], [-9.567, 5.524, 0.0], [0.0, 0.0, 47.084]], "sites_fractional": [["Ga", 0.9936, 0.5035, 0.5986], ["Ga", 0.1676, 0.8402, 0.5982], ["Ga", 0.9966, 0.0043, 0.5952], ["Ga", 0.1775, 0.3367, 0.5974], ["Ga", 0.3244, 0.673, 0.5984], ["Ga", 0.3314, 0.1631, 0.5947], ["Ga", 0.5007, 0.5078, 0.5943], ["Ga", 0.6626, 0.8372, 0.5923], ["Ga", 0.4952, 0.9978, 0.5992], ["Ga", 0.662, 0.3377, 0.5931], ["Ga", 0.8361, 0.6751, 0.5943], ["Ga", 0.8082, 0.1588, 0.5967], ["N", 0.1582, 0.6671, 0.5835], ["N", 0.3311, 0.9985, 0.5812], ["N", 0.1659, 0.1696, 0.5825], ["N", 0.3333, 0.5091, 0.5832], ["N", 0.4932, 0.8327, 0.5821], ["N", 0.4937, 0.3384, 0.5822], ["N", 0.6674, 0.6687, 0.5812], ["N", 0.8304, 0.0068, 0.582], ["N", 0.6562, 0.1707, 0.58], ["N", 0.8336, 0.5071, 0.5821], ["N", 0.9987, 0.8394, 0.5813], ["N", 0.9964, 0.3307, 0.5878], ["Ga", 0.1656, 0.6675, 0.5419], ["Ga", 0.3333, 0.9987, 0.5409], ["Ga", 0.1668, 0.1669, 0.5409], ["Ga", 0.3332, 0.5022, 0.5412], ["Ga", 0.4974, 0.8336, 0.5411], ["Ga", 0.4986, 0.3334, 0.5405], ["Ga", 0.6672, 0.6666, 0.54], ["Ga", 0.8338, 0.0016, 0.5406], ["Ga", 0.6644, 0.1659, 0.54], ["Ga", 0.8344, 0.5015, 0.5406], ["Ga", 0.0009, 0.8342, 0.5406], ["Ga", 0.9993, 0.3327, 0.5425], ["N", 0.0, 0.5, 0.5271], ["N", 0.1667, 0.8333, 0.5271], ["N", 0.0, 0.0, 0.5271], ["N", 0.1667, 0.3333, 0.5271], ["N", 0.3333, 0.6667, 0.5271], ["N", 0.3333, 0.1667, 0.5271], ["N", 0.5, 0.5, 0.5271], ["N", 0.6667, 0.8333, 0.5271], ["N", 0.5, 0.0, 0.5271], ["N", 0.6667, 0.3333, 0.5271], ["N", 0.8333, 0.6667, 0.5271], ["N", 0.8333, 0.1667, 0.5271], ["Ga", 0.0, 0.5, 0.4856], ["Ga", 0.1667, 0.8333, 0.4856], ["Ga", 0.0, 0.0, 0.4856], ["Ga", 0.1667, 0.3333, 0.4856], ["Ga", 0.3333, 0.6667, 0.4856], ["Ga", 0.3333, 0.1667, 0.4856], ["Ga", 0.5, 0.5, 0.4856], ["Ga", 0.6667, 0.8333, 0.4856], ["Ga", 0.5, 0.0, 0.4856], ["Ga", 0.6667, 0.3333, 0.4856], ["Ga", 0.8333, 0.6667, 0.4856], ["Ga", 0.8333, 0.1667, 0.4856], ["N", 0.1667, 0.6667, 0.472], ["N", 0.3333, 1.0, 0.472], ["N", 0.1667, 0.1667, 0.472], ["N", 0.3333, 0.5, 0.472], ["N", 0.5, 0.8333, 0.472], ["N", 0.5, 0.3333, 0.472], ["N", 0.6667, 0.6667, 0.472], ["N", 0.8333, 1.0, 0.472], ["N", 0.6667, 0.1667, 0.472], ["N", 0.8333, 0.5, 0.472], ["N", 0.0, 0.8333, 0.472], ["N", 1.0, 0.3333, 0.472], ["Ga", 0.1667, 0.6667, 0.4304], ["Ga", 0.3333, 1.0, 0.4304], ["Ga", 0.1667, 0.1667, 0.4304], ["Ga", 0.3333, 0.5, 0.4304], ["Ga", 0.5, 0.8333, 0.4304], ["Ga", 0.5, 0.3333, 0.4304], ["Ga", 0.6667, 0.6667, 0.4304], ["Ga", 0.8333, 1.0, 0.4304], ["Ga", 0.6667, 0.1667, 0.4304], ["Ga", 0.8333, 0.5, 0.4304], ["Ga", 0.0, 0.8333, 0.4304], ["Ga", 1.0, 0.3333, 0.4304], ["N", 0.0, 0.5, 0.4168], ["N", 0.1667, 0.8333, 0.4168], ["N", 0.0, 0.0, 0.4168], ["N", 0.1667, 0.3333, 0.4168], ["N", 0.3333, 0.6667, 0.4168], ["N", 0.3333, 0.1667, 0.4168], ["N", 0.5, 0.5, 0.4168], ["N", 0.6667, 0.8333, 0.4168], ["N", 0.5, 0.0, 0.4168], ["N", 0.6667, 0.3333, 0.4168], ["N", 0.8333, 0.6667, 0.4168], ["N", 0.8333, 0.1667, 0.4168], ["Ga", 0.0, 0.5, 0.3753], ["Ga", 0.1667, 0.8333, 0.3753], ["Ga", 0.0, 0.0, 0.3753], ["Ga", 0.1667, 0.3333, 0.3753], ["Ga", 0.3333, 0.6667, 0.3753], ["Ga", 0.3333, 0.1667, 0.3753], ["Ga", 0.5, 0.5, 0.3753], ["Ga", 0.6667, 0.8333, 0.3753], ["Ga", 0.5, 0.0, 0.3753], ["Ga", 0.6667, 0.3333, 0.3753], ["Ga", 0.8333, 0.6667, 0.3753], ["Ga", 0.8333, 0.1667, 0.3753], ["N", 0.1667, 0.6667, 0.3617], ["N", 0.3333, 1.0, 0.3617], ["N", 0.1667, 0.1667, 0.3617], ["N", 0.3333, 0.5, 0.3617], ["N", 0.5, 0.8333, 0.3617], ["N", 0.5, 0.3333, 0.3617], ["N", 0.6667, 0.6667, 0.3617], ["N", 0.8333, 1.0, 0.3617], ["N", 0.6667, 0.1667, 0.3617], ["N", 0.8333, 0.5, 0.3617], ["N", 0.0, 0.8333, 0.3617], ["N", 1.0, 0.3333, 0.3617], ["H", 0.3333, 1.0, 0.34], ["H", 0.1667, 0.1667, 0.34], ["H", 0.3333, 0.5, 0.34], ["H", 0.5, 0.8333, 0.34], ["H", 0.6667, 0.6667, 0.34], ["H", 0.6667, 0.1667, 0.34], ["H", 0.8333, 0.5, 0.34], ["H", 0.0, 0.8333, 0.34], ["H", 1.0, 0.3333, 0.34], ["Ga", 0.9999, 0.4909, 0.9979], ["Ga", 0.168, 0.8259, 0.9978], ["Ga", 0.0063, 0.9966, 0.0005], ["Ga", 0.1723, 0.3319, 0.0015], ["Ga", 0.334, 0.6604, 0.9999], ["Ga", 0.3327, 0.1629, 0.9999], ["Ga", 0.5055, 0.5008, 0.9979], ["Ga", 0.6688, 0.8297, 0.0052], ["Ga", 0.5035, 0.9997, 0.998], ["Ga", 0.668, 0.3345, 0.9994], ["Ga", 0.8407, 0.6634, 0.0003], ["Ga", 0.8373, 0.1641, 0.004], ["N", 0.1663, 0.6583, 0.0129], ["N", 0.3369, 0.9942, 0.0123], ["N", 0.1681, 0.1634, 0.0144], ["N", 0.3415, 0.4996, 0.0141], ["N", 0.5032, 0.8349, 0.0128], ["N", 0.4999, 0.3314, 0.0131], ["N", 0.6727, 0.6664, 0.0142], ["N", 0.8364, 0.9972, 0.0142], ["N", 0.669, 0.1641, 0.0126], ["N", 0.8367, 0.4936, 0.0136], ["N", 0.006, 0.8304, 0.0137], ["N", 0.0021, 0.3276, 0.0149], ["Ga", 0.1659, 0.6653, 0.0543], ["Ga", 0.3331, 0.9986, 0.0542], ["Ga", 0.1672, 0.1667, 0.0553], ["Ga", 0.3352, 0.5002, 0.0549], ["Ga", 0.499, 0.8339, 0.0552], ["Ga", 0.4994, 0.3334, 0.0544], ["Ga", 0.6671, 0.6648, 0.0556], ["Ga", 0.8349, 0.0001, 0.0562], ["Ga", 0.666, 0.1666, 0.0549], ["Ga", 0.8343, 0.4988, 0.0547], ["Ga", 0.0012, 0.8325, 0.0548], ["Ga", 0.0013, 0.3343, 0.0557], ["N", 0.0, 0.5, 0.0688], ["N", 0.1667, 0.8333, 0.0688], ["N", 0.0, 0.0, 0.0688], ["N", 0.1667, 0.3333, 0.0688], ["N", 0.3333, 0.6667, 0.0688], ["N", 0.3333, 0.1667, 0.0688], ["N", 0.5, 0.5, 0.0688], ["N", 0.6667, 0.8333, 0.0688], ["N", 0.5, 0.0, 0.0688], ["N", 0.6667, 0.3333, 0.0688], ["N", 0.8333, 0.6667, 0.0688], ["N", 0.8333, 0.1667, 0.0688], ["Ga", 0.0, 0.5, 0.1103], ["Ga", 0.1667, 0.8333, 0.1103], ["Ga", 0.0, 0.0, 0.1103], ["Ga", 0.1667, 0.3333, 0.1103], ["Ga", 0.3333, 0.6667, 0.1103], ["Ga", 0.3333, 0.1667, 0.1103], ["Ga", 0.5, 0.5, 0.1103], ["Ga", 0.6667, 0.8333, 0.1103], ["Ga", 0.5, 0.0, 0.1103], ["Ga", 0.6667, 0.3333, 0.1103], ["Ga", 0.8333, 0.6667, 0.1103], ["Ga", 0.8333, 0.1667, 0.1103], ["N", 0.1667, 0.6667, 0.1239], ["N", 0.3333, 1.0, 0.1239], ["N", 0.1667, 0.1667, 0.1239], ["N", 0.3333, 0.5, 0.1239], ["N", 0.5, 0.8333, 0.1239], ["N", 0.5, 0.3333, 0.1239], ["N", 0.6667, 0.6667, 0.1239], ["N", 0.8333, 1.0, 0.1239], ["N", 0.6667, 0.1667, 0.1239], ["N", 0.8333, 0.5, 0.1239], ["N", 0.0, 0.8333, 0.1239], ["N", 1.0, 0.3333, 0.1239], ["Ga", 0.1667, 0.6667, 0.1655], ["Ga", 0.3333, 1.0, 0.1655], ["Ga", 0.1667, 0.1667, 0.1655], ["Ga", 0.3333, 0.5, 0.1655], ["Ga", 0.5, 0.8333, 0.1655], ["Ga", 0.5, 0.3333, 0.1655], ["Ga", 0.6667, 0.6667, 0.1655], ["Ga", 0.8333, 1.0, 0.1655], ["Ga", 0.6667, 0.1667, 0.1655], ["Ga", 0.8333, 0.5, 0.1655], ["Ga", 0.0, 0.8333, 0.1655], ["Ga", 1.0, 0.3333, 0.1655], ["N", 0.0, 0.5, 0.1791], ["N", 0.1667, 0.8333, 0.1791], ["N", 0.0, 0.0, 0.1791], ["N", 0.1667, 0.3333, 0.1791], ["N", 0.3333, 0.6667, 0.1791], ["N", 0.3333, 0.1667, 0.1791], ["N", 0.5, 0.5, 0.1791], ["N", 0.6667, 0.8333, 0.1791], ["N", 0.5, 0.0, 0.1791], ["N", 0.6667, 0.3333, 0.1791], ["N", 0.8333, 0.6667, 0.1791], ["N", 0.8333, 0.1667, 0.1791], ["Ga", 0.0, 0.5, 0.2206], ["Ga", 0.1667, 0.8333, 0.2206], ["Ga", 0.0, 0.0, 0.2206], ["Ga", 0.1667, 0.3333, 0.2206], ["Ga", 0.3333, 0.6667, 0.2206], ["Ga", 0.3333, 0.1667, 0.2206], ["Ga", 0.5, 0.5, 0.2206], ["Ga", 0.6667, 0.8333, 0.2206], ["Ga", 0.5, 0.0, 0.2206], ["Ga", 0.6667, 0.3333, 0.2206], ["Ga", 0.8333, 0.6667, 0.2206], ["Ga", 0.8333, 0.1667, 0.2206], ["N", 0.1667, 0.6667, 0.2342], ["N", 0.3333, 1.0, 0.2342], ["N", 0.1667, 0.1667, 0.2342], ["N", 0.3333, 0.5, 0.2342], ["N", 0.5, 0.8333, 0.2342], ["N", 0.5, 0.3333, 0.2342], ["N", 0.6667, 0.6667, 0.2342], ["N", 0.8333, 1.0, 0.2342], ["N", 0.6667, 0.1667, 0.2342], ["N", 0.8333, 0.5, 0.2342], ["N", 0.0, 0.8333, 0.2342], ["N", 1.0, 0.3333, 0.2342], ["H", 0.3333, 1.0, 0.2559], ["H", 0.1667, 0.1667, 0.2559], ["H", 0.3333, 0.5, 0.2559], ["H", 0.5, 0.8333, 0.2559], ["H", 0.6667, 0.6667, 0.2559], ["H", 0.6667, 0.1667, 0.2559], ["H", 0.8333, 0.5, 0.2559], ["H", 0.0, 0.8333, 0.2559], ["H", 1.0, 0.3333, 0.2559], ["O", 0.6008, 0.1096, 0.8519], ["O", 0.5658, 0.8126, 0.7215], ["O", 0.1102, 0.4974, 0.7691], ["O", 0.2556, 0.6326, 0.6375], ["Si", 0.3321, 0.7834, 0.6555], ["O", 0.6685, 0.7118, 0.8802], ["O", 0.5635, 0.1195, 0.7998], ["O", 0.0724, 0.3165, 0.7098], ["Pr", 0.132, 0.4355, 0.8556], ["O", 0.6708, 0.3632, 0.631], ["O", 0.2937, 0.1189, 0.9632], ["O", 0.4826, 0.9267, 0.7587], ["O", 0.8837, 0.6863, 0.8715], ["O", 0.408, 0.6542, 0.7624], ["Si", 0.6569, 0.0263, 0.9327], ["Si", 0.186, 0.8256, 0.8255], ["Si", 0.0108, 0.9273, 0.7931], ["Si", 0.9878, 0.8534, 0.6481], ["Si", 0.7688, 0.2567, 0.7419], ["Si", 0.7005, 0.6151, 0.9446], ["Si", 0.978, 0.1841, 0.7292], ["O", 0.3345, 0.9622, 0.8322], ["Si", 0.1048, 0.0091, 0.7022], ["O", 0.3334, 0.1184, 0.6311], ["Si", 0.7935, 0.4073, 0.6532], ["O", 0.7299, 0.6452, 0.7841], ["O", 0.4486, 0.6435, 0.9118], ["O", 0.0553, 0.682, 0.9081], ["O", 0.9628, 0.8333, 0.764], ["O", 0.2059, 0.9528, 0.9176], ["O", 0.8663, 0.9051, 0.8067], ["O", 0.3255, 0.585, 0.8313], ["O", 0.1729, 0.9885, 0.7305], ["Si", 0.5977, 0.8411, 0.6889], ["O", 0.9999, 0.2547, 0.9224], ["Si", 0.3939, 0.4222, 0.6571], ["O", 0.5516, 0.5303, 0.9607], ["O", 0.8311, 0.3933, 0.7222], ["O", 0.625, 0.9097, 0.9097], ["Si", 0.0548, 0.1658, 0.9034], ["O", 0.0082, 0.6347, 0.7002], ["O", 0.9998, 0.0623, 0.715], ["Pr", 0.2959, 0.4624, 0.7347], ["O", 0.6701, 0.8493, 0.7717], ["O", 0.9838, 0.9805, 0.9628], ["Si", 0.7185, 0.5952, 0.8805], ["O", 0.7947, 0.6093, 0.7312], ["O", 0.2137, 0.5854, 0.7043], ["O", 0.8354, 0.3045, 0.7735], ["O", 0.9916, 0.3421, 0.816], ["O", 0.1833, 0.7389, 0.7422], ["O", 0.7745, 0.0256, 0.9538], ["Si", 0.4992, 0.0735, 0.7677], ["Si", 0.4991, 0.0109, 0.8275], ["O", 0.6359, 0.3088, 0.9616], ["Si", 0.1792, 0.8015, 0.9273], ["O", 0.0857, 0.8019, 0.6339], ["O", 0.6744, 0.7498, 0.6802], ["O", 0.317, 0.788, 0.9199], ["Pr", 0.7385, 0.3327, 0.8398], ["Si", 0.5723, 0.1923, 0.9382], ["O", 0.6853, 0.1731, 0.9189], ["O", 0.9272, 0.0043, 0.9099], ["O", 0.9493, 0.4788, 0.6381], ["O", 0.179, 0.3528, 0.9639], ["Si", 0.0827, 0.3862, 0.9435], ["O", 0.8207, 0.7132, 0.638], ["O", 0.9923, 0.9882, 0.6339], ["O", 0.3552, 0.0723, 0.7692], ["Si", 0.1142, 0.648, 0.7709], ["O", 0.8284, 0.6277, 0.9631], ["Si", 0.1714, 0.7019, 0.7084], ["O", 0.6009, 0.7111, 0.8214], ["Si", 0.0015, 0.6432, 0.8758], ["Si", 0.2424, 0.1081, 0.7558], ["O", 0.7709, 0.4961, 0.6781], ["Si", 0.384, 0.156, 0.663], ["Si", 0.6508, 0.1122, 0.662], ["O", 0.5361, 0.0308, 0.9557], ["O", 0.6778, 0.0066, 0.6812], ["Si", 0.9937, 0.342, 0.7821], ["O", 0.981, 0.4241, 0.9616], ["O", 0.2426, 0.0997, 0.6823], ["O", 0.1936, 0.7354, 0.7988], ["O", 0.3014, 0.2621, 0.7442], ["O", 0.3485, 0.4747, 0.6839], ["O", 0.2547, 0.3586, 0.6356], ["O", 0.6583, 0.8228, 0.6301], ["Si", 0.5654, 0.7633, 0.8918], ["O", 0.0725, 0.8696, 0.8172], ["O", 0.1301, 0.0764, 0.7817], ["Si", 0.8614, 0.9439, 0.9408], ["O", 0.0009, 0.8742, 0.6823], ["O", 0.3742, 0.8903, 0.6293], ["O", 0.667, 0.0829, 0.6283], ["O", 0.5051, 0.1123, 0.67], ["O", 0.4925, 0.7859, 0.8648], ["O", 0.1854, 0.5145, 0.9222], ["Si", 0.8549, 0.6683, 0.7628], ["Si", 0.282, 0.1117, 0.9294], ["O", 0.6031, 0.1895, 0.7449], ["O", 0.1494, 0.7791, 0.9608], ["O", 0.4475, 0.1825, 0.9194], ["O", 0.1323, 0.7265, 0.8536], ["O", 0.4586, 0.7759, 0.6702], ["O", 0.6988, 0.5484, 0.9139], ["O", 0.0772, 0.2223, 0.8719], ["O", 0.2527, 0.8123, 0.6822], ["O", 0.9438, 0.4789, 0.8677], ["O", 0.8157, 0.1487, 0.7296], ["Pr", 0.1151, 0.4291, 0.6679], ["O", 0.5313, 0.5504, 0.6376], ["Si", 0.8479, 0.5346, 0.7088], ["Si", 0.6708, 0.7079, 0.6474], ["Si", 0.7137, 0.7777, 0.7965], ["O", 0.7859, 0.2682, 0.668], ["O", 0.9466, 0.5982, 0.7735], ["O", 0.7384, 0.7814, 0.9412], ["Si", 0.5262, 0.8078, 0.7549], ["Si", 0.3317, 0.6554, 0.9303], ["O", 0.2021, 0.1856, 0.9158], ["Si", 0.4698, 0.7276, 0.8324], ["O", 0.4934, 0.8691, 0.8163], ["O", 0.4564, 0.3246, 0.666], ["O", 0.6537, 0.4603, 0.8601], ["O", 0.3746, 0.6763, 0.9629], ["O", 0.0303, 0.2408, 0.7623]]}, "definitions": "The barrier for holes is the channel's valence edge less the insulator's, and that for electrons is the insulator's conduction edge less the channel's. By our own rule, the glass's valence edge passes over one filled level for every 20 anions, which in oxides usually puts it 0.2 to 0.7 eV under the highest, and with nitrogen can put it further. Its conduction edge passes over up to as many empty levels that are spread over fewer than ten atoms.", "run_times": ["r²SCAN and HSE06 on the channel's crystal in our DFT code (4 atoms): 11 s on 16 vCPUs (Intel Xeon).", "melt, quench and vibrations of the glass with PET-MAD, 6 runs (115 atoms): 2,128 to 2,393 s each on 4 vCPUs (AMD EPYC).", "r²SCAN relaxation of the glass in our DFT code, 6 runs (115 atoms): 228 to 1,319 s each on 16 vCPUs (Intel Xeon).", "levels of the glass in our DFT code, once with HSE06 and twice with dielectric-dependent PBE0, 6 runs (115 atoms): 410 to 557 s each on 16 vCPUs (Intel Xeon).", "melt and quench of the insulator on the channel with PET-MAD, 10 runs (295 atoms): 1,626 to 1,943 s each on 16 vCPUs (AMD EPYC, Intel Xeon).", "r²SCAN relaxation of the stack in our DFT code, 10 runs (385 atoms): 667 to 1,728 s each on 16 vCPUs (Intel Xeon)."]}